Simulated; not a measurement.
{"step": "ZrCpCl3* + SiCl3* → ZrCpCl2* + SiCl4*", "abbreviations": {"Cp": "cyclopentadienyl, C5H5"}, "face": "ZrSi₂(021)", "about": "Part of a network of reactions for the thermal atomic layer deposition of ZrSi2 on itself. The slab was cut from the crystal at rev-vdW-DF2's lattice (a = 3.698, b = 14.789, c = 3.674 Å), and is 8.9 Å thick, with its lowest 56% of atoms held and Si outermost. In rev-vdW-DF2 it had the lowest surface energy, by only 2.8%, of 36 endings of 9 low-index faces that aren't polar, each in its smallest cell, at chemical potentials midway between those of the film's equilibria with its two neighbouring solids. In rev-vdW-DF2's tests of this slab with Cl, CO and an adatom, a finer k-mesh than the energies' moved an energy of adsorption by up to 0.02 eV (1.3%), a wider cell (where the site was the same) by 0.03 eV (2.3%), and more held layers by 0.10 eV (7.1%), where the percentages are of those energies' mean size. By rev-vdW-DF2's static energies this ending would take up more Si even at the film's Si-poor limit, so a lone fragment here binds to a face that would probably be partly covered.", "method": "Plane-wave PAW DFT in our DFT code. rev-vdW-DF2 made the structures and vibrations, from starts that learned potentials proposed, and r²SCAN+rVV10, optB88-vdW and RPBE are single points on those structures. optB88-vdW is close kin to rev-vdW-DF2, so their agreement shows little, and RPBE has no dispersion, so it binds large fragments too weakly. A star marks what is adsorbed. Each fragment is alone in its cell on a clean face, where a film that grows is crowded and rough. Energies are electronic, with no zero-point energy unless they say so. The slab is Zr30Si60, with its lowest 50 atoms held, in a cell of 1.53 nm² by 27.5 Å, with a dipole correction. Its k-mesh is 2×2 shifted for structures and 2×2 shifted for energies, which are extrapolated from a Gaussian smearing of 0.2 eV. Each energy had a search for lower electronic states. rev-vdW-DF2's also tested for a magnet, and the other methods have spin only where it found one. Wavenumbers are with the slab held still, so by the reduced mass the stretch of a bond to one of its atoms is too low, by up to about half where that atom is much the lighter. Reactants and products are each at their lowest found, and apart, from runs that aren't among those timed here. For a metal complex that any cycle doses, a whole silane, H2, O2, O3 and N2O, that is only among the forms in which it lands from the gas. Atoms count as bonded within 1.22 times the sum of their covalent radii plus 0.1 Å, and hollows of different stacking aren't told apart.", "search": "The learned potential PET-MAD began 18 scans and 40 guesses with the bonds half made, and refined the lowest, which it also tried at 24 other places. Another learned potential climbed from 32 copies of the lowest tops. DFT tried 2 of the lowest paths, and a lower one may exist. Moves between sites and conformers are taken to be faster than the step. One calculator jumped between all these structures, which is the likely cause of any warning on its trajectory's energy.", "known_errors": ["Against 15 barriers of small molecules on Ru, Rh, Ir and NiAl, derived from measurements (three are those of functionals that match molecular beams, one of them RPBE), the mean absolute error was 0.41 eV (46% of the mean size) in rev-vdW-DF2, 0.50 (55%) in r²SCAN+rVV10, 0.35 (39%) in optB88-vdW and 0.16 (18%) in RPBE. On average rev-vdW-DF2 put the 7 from the gas 0.56 eV (77%) too low, the 5 splittings on the surface 0.29 eV (31%) too low and the 3 recombinations 0.28 eV (22%) too high. In rev-vdW-DF2, 29 differences between them of over 0.2 eV (0.87 on average) were 58% off, and 86% had the right sign. So rev-vdW-DF2 missed our pass mark (0.2 eV and 25%, with differences under 50% off and 85% right in sign). RPBE met it. Trends between faces are barely tested. No measured case had a halogen, a precursor or a large ligand, or was on Mo or a silicide.", "In all 26 whole reactions that were checked against tabulated enthalpies (of metal halides, carbonyls and RuO₄), all four methods put the way from the gaseous precursor to the film too far uphill, by a mean 1.6 to 1.9 eV a molecule (47% to 57% of the mean size). Their spread doesn't show this error, and how it's shared among the steps is unknown.", "A random 162 steps were searched again on PET-MAD alone, about three times as hard and from another seed. In rev-vdW-DF2 its top was over 0.1 eV lower (about 14% of a typical barrier) in 24, and that much higher in 11. Only 10 of the lower ones were converged saddles that lead to the products, and those were at most 0.5 eV lower.", "As a test of the program alone, VASP made r²SCAN+rVV10 single points on the same structures for 1099 steps of smaller fragments without spin. Its barriers differed from our DFT code's by a mean 0.004 eV (0.6% of their mean size), and by at most 0.03."], "outcome": "On the lowest proposed path DFT couldn't converge this step's saddle, so the barrier is only an estimate, which may be too high or too low. The top is no stationary point: DFT relaxed it with its reacting coordinates held where PET-MAD's path was highest, and with springs on any other bond within the adsorbate that was about to part. ", "reaction_energy_eV": {"rev-vdW-DF2": 0.65, "r²SCAN+rVV10": 0.63, "RPBE": 0.25, "signs": "agree"}, "in_rev-vdW-DF2": {"apart": {"ZrCpCl3*": "Zr to 2 Si and 2 Zr; Cl to 1 Zr (×2)", "SiCl3*": "Si to 1 Si; Cl to 1 Zr", "ZrCpCl2*": "Zr to 3 Si and 3 Zr; Cl to 1 Zr (×2)", "SiCl4*": "no bond to the slab"}, "at_the_top": {"bonds_to_the_slab_Å": {"Zr1–Si(s)": [2.74, 3.06], "Zr1–Zr(s)": [3.56, 3.79], "Cl13–Zr(s)": [2.66], "Cl14–Zr(s)": [2.84], "Si16–Si(s)": [2.33], "Cl18–Si(s)": [2.34], "Cl18–Zr(s)": [2.83]}, "own_bonds_Å": {"Zr1–C2": 2.54, "Zr1–C4": 2.53, "C2–C4": 1.42, "Zr1–C6": 2.51, "C4–C6": 1.42, "Zr1–C8": 2.48, "C6–C8": 1.42, "Zr1–C10": 2.51, "C2–C10": 1.42, "C8–C10": 1.42, "Zr1–Cl12": 2.45, "Zr1–Cl13": 2.54, "Zr1–Cl14": 2.65, "Cl15–Si16": 2.07, "Si16–Cl17": 2.05, "Si16–Cl18": 2.6}, "bader_charge_e": -1.03, "bader_charges_e": {"Zr1": 1.95, "C2": -0.15, "C4": -0.13, "C6": -0.13, "C8": -0.14, "C10": -0.14, "Cl12": -0.61, "Cl13": -0.67, "Cl14": -0.67, "Cl15": -0.72, "Si16": 1.44, "Cl17": -0.71}, "work_function_eV": {"clean": 4.93, "with_it": 4.5}, "d_band_centre_of_the_bonded_atoms_when_clean_eV": 1.3, "largest_move_of_a_slab_atom_Å": 0.35, "wavenumbers_cm-1": "88i 23 42 46 53 58 68 71 79 88 98 107 110 115 125 144 154 169 176 185 207 216 244 246 279 293 314 326 503 535 597 598 804 812 818 829 832 897 902 1008 1010 1055 1058 1123 1250 1358 1360 1425 1428 3123 3133 3143 3148 3163"}}, "notes": ["SiCl4* is taken as it lands from the gas, with no full bond from its Si to the slab. A form with one may be much lower, and may be the one in which it lands on another face.", "Whatever has over nine atoms other than H is in a wider cell than the rest. Each energy is taken against its own cell's clean slab.", "Another path has a saddle in rev-vdW-DF2, at +0.83 eV from this top.", "Past the top further bonds part, to give ZrCpCl2* + SiCl3* + Cl*, so the path doesn't end at the equation's products, and any backward rate follows only from detailed balance."], "run_times": ["a search for a fragment's poses with the learned potential PET-MAD (104 atoms): 1,144 s on 16 vCPUs (AMD EPYC).", "a search for a step's saddles with the learned potential PET-MAD (108 atoms): 1,759 s on 16 vCPUs (AMD EPYC).", "rev-vdW-DF2 search for a saddle and its ends in our DFT code, with the learned potential PET-MAD choosing the steps (108 atoms): 6,417 s on 16 vCPUs (Intel Xeon).", "rev-vdW-DF2 relaxation of a slab in our DFT code (90 atoms): 52 s on 16 vCPUs (AMD EPYC).", "rev-vdW-DF2 single point on a slab in our DFT code, with a search for lower electronic states, 3 runs (90 to 108 atoms): 38 to 365 s each on 16 vCPUs (AMD EPYC, Intel Xeon).", "r²SCAN+rVV10 single point on a slab in our DFT code, with a search for lower electronic states, 2 runs (90 to 108 atoms): 129 to 388 s each on 16 vCPUs (AMD EPYC, Intel Xeon).", "optB88-vdW single point on a slab in our DFT code, with a search for lower electronic states, 2 runs (90 to 108 atoms): 42 to 92 s each on 16 vCPUs (Intel Xeon).", "RPBE single point on a slab in our DFT code, with a search for lower electronic states, 2 runs (90 to 108 atoms): 39 to 43 s each on 16 vCPUs (AMD EPYC, Intel Xeon).", "searches for saddles and their ends with a learned potential, and not DFT (108 atoms): 23 s on one shared H100.", "rev-vdW-DF2 force constants of an adsorbate by finite differences in our DFT code, 3 runs (108 atoms): 748 to 1,584 s each on 16 vCPUs (AMD EPYC, Intel Xeon)."]}